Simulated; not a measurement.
{"formula": "Ba4Rh2Ag5", "space_group": "P2/m", "property": "relaxed structure and formation energy", "method": {"name": "r²SCAN", "program": "dft", "known_error": "On alloys and other crystals with few anions or none in our tests, it missed measured formation enthalpies by 0.05 eV per atom and volumes by 1.5% on average. Its competing phases and elements may have used any of our builds. Put on one zero, their energies agreed within 0.13 meV per atom in nine of ten, but about one magnetic run in fifty ended in another state."}, "notes": ["The hull is built from a list of measured and predicted phases of these elements, in the same method. Most of those were relaxed by a learned potential and then loosely by DFT, which in a few left the potential's cell as it was.", "In our tests the cohesive energies of 22 transition metals missed by 0.4 eV per atom on average, and a compound carries its elements' errors in proportion.", "The states at the Fermi level are averaged over about 0.1 eV.", "A label such as Ba1 counts that element's sites, in the structure's order.", "The formation energy is relative to bcc Ba, fcc Rh and fcc Ag.", "Our list of phases has no other structure of this formula, so none was compared."], "structure": {"cell": {"a": 7.488, "b": 4.713, "c": 8.707, "beta": 92.81}, "sites": [["Ba", "2m", 0.2659, 0, 0.5996], ["Ba", "2m", 0.2795, 0, 0.143], ["Rh", "2n", 0.4215, 0.5, 0.3676], ["Ag", "1b", 0, 0.5, 0], ["Ag", "2n", 0.0505, 0.5, 0.3365], ["Ag", "2n", 0.3517, 0.5, 0.872]], "relaxed_in": "r²SCAN", "before_relaxation": {"source": "a calculated one from the Alexandria database", "space_group": "P2/m", "cell": {"a": 7.577, "b": 4.701, "c": 8.946, "beta": 92.83}, "sites": [["Ba", "2m", 0.2643, 0, 0.5948], ["Ba", "2m", 0.2837, 0, 0.1415], ["Rh", "2n", 0.425, 0.5, 0.367], ["Ag", "1b", 0, 0.5, 0], ["Ag", "2n", 0.0533, 0.5, 0.3348], ["Ag", "2n", 0.3459, 0.5, 0.8668]]}}, "values": {"formation_energy_eV_per_atom": -0.168, "energy_above_hull_meV_per_atom": 96, "cohesive_energy_eV_per_atom": 3.2, "band_gap_eV": 0.0, "states_at_fermi_level_per_eV_per_atom": 0.55, "unenhanced_sommerfeld_coefficient_mJ_per_K2_per_mol_of_atoms": 1.3, "density_g_per_cm3": 7.0, "volume_Å3_per_atom": 27.9, "magnetic_order": "none", "dimensions_of_bonding": 3, "is_polar": false, "nearest_neighbours_Å": {"Rh–Rh": 2.54, "Rh–Ag": 2.75, "Ag–Ag": 2.91, "Ba–Rh": 3.21}, "neighbours": {"Ba1": "4 Rh (2 at 3.32 and 2 at 3.35 Å), 6 Ag (2 at 3.38, 2 at 3.41 and 2 at 3.61 Å) and 3 Ba (2 at 3.98 and 1 at 3.99 Å)", "Ba2": "2 Rh at 3.21 Å, 8 Ag at 3.35 to 3.64 Å and 2 Ba at 3.98 Å", "Rh": "1 Rh at 2.54 Å, 2 Ag at 2.75 and 2.78 Å and 6 Ba (2 at 3.21, 2 at 3.32 and 2 at 3.35 Å)", "Ag1": "4 Ag (2 at 2.91 and 2 at 2.94 Å) and 4 Ba at 3.35 Å", "Ag2": "1 Rh at 2.78 Å, 3 Ag (1 at 2.94, 1 at 2.98 and 1 at 3.44 Å) and 6 Ba (4 at 3.41 and 2 at 3.61 Å)", "Ag3": "1 Rh at 2.75 Å, 3 Ag (1 at 2.91, 1 at 3.07 and 1 at 3.44 Å) and 6 Ba (2 at 3.38, 2 at 3.40 and 2 at 3.64 Å)"}, "lowest_mixture_of_other_formulas": [{"formula": "BaAg2", "space_group": "P6/mmm", "share_of_atoms": 0.682, "formation_energy_eV_per_atom": -0.291, "structure_is_from": "the Materials Project"}, {"formula": "Ba2Rh3", "space_group": "Cmce", "share_of_atoms": 0.227, "formation_energy_eV_per_atom": -0.202, "structure_is_from": "OQMD"}, {"formula": "BaRh", "space_group": "R-3m", "share_of_atoms": 0.091, "formation_energy_eV_per_atom": -0.223, "structure_is_from": "Alexandria"}], "energy_above_that_mixture_meV_per_atom": 96}, "notes_on_the_results": {"notes": ["DFT reaches this structure both by itself and after a learned potential has taken the relaxation's first steps. No distortion of lower symmetry was looked for, except any that an order of spins or orbitals brings, so the crystal may be unstable against one.", "The BaAg₂ in the mixture lies 7 meV per atom below a measured form, which is in space group Imma (COD 2009180).", "No lower state came from starting with parallel or opposed spins."]}, "run_times": {"relaxation_and_ground_state": ["The learned potential PET-MAD, first guess at the structure, which DFT may not use (11 atoms): 8 s on 4 vCPUs (AMD EPYC).", "r²SCAN single point, 6 runs (11 atoms): from 17 s (120 k-points, light settings) to 28 s (32 k-points, spin-polarised) on 4 vCPUs (Intel Xeon), summing to 2.2 min.", "r²SCAN single point, 9 runs: from 11 s (11 atoms, 120 k-points, spin-polarised, light settings) to 36 s (22 atoms, 60 k-points, spin-polarised, light settings) on 16 vCPUs, summing to 3.6 min.", "r²SCAN relaxation, 4 runs (11 atoms): from 16 s (48 k-points, spin-polarised, 4 steps) to 26 s (120 k-points, 10 steps) on 16 vCPUs (Intel Xeon), summing to 87 s.", "r²SCAN single point with band energies (11 atoms, 144 k-points, bands at 218 k-points): 14 s on 16 vCPUs (AMD EPYC).", "Together these used 95 vCPU-minutes."]}}